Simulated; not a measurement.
{"formula": "Ca3SiO5", "space_group": "R3m", "property": "Pockels effect", "method": {"name": "r²SCAN perturbation theory for χ⁽²⁾, the Raman tensors, the Born charges and the vibrations at Γ, in a clamped cell at 0 K and at low optical frequency", "program": "The DFT code, with our own scripts for combining those by Veithen, Gonze and Ghosez's formula", "known_error": "In our tests on ten bulk crystals with gaps over 1.5 eV in r²SCAN, a main entry was typically 16% from the measured one and 0.6 to 1.3 times it, but three or four times off against films of AlN and GaN, and other entries were rougher."}, "notes": ["r is in Voigt's notation, with x along a and z along c. Symmetry gives the entries that aren't listed, and all change sign in the inverted crystal.", "Each largest value is over all polarisations of the light and directions of the field. The field's sense, which isn't given, is the one that makes r positive, and its parts' signs follow that.", "A field E changes the refractive index n by −n³rE/2.", "The remaining notes are on the crystal's structure and ground state.", "The gap in r²SCAN is typically 20 to 30% too narrow, by our tests."], "caution": "Some of these results are doubtful; see the notes after them.", "values": {"largest_r_pm_per_V": 0.88, "largest_n3r_pm_per_V": 4.77, "largest_n3r_over_the_permittivity_along_the_field_pm_per_V": 0.37, "of_the_largest_r": {"light_polarised": "at θ = 55° from z and φ = 30° from x", "field": "at θ = 50° from z and φ = −150° from x", "electrons_part_pm_per_V": 0.12, "ions_part_pm_per_V": 0.76, "clamped_permittivity_along_the_field": 13.6, "vibrations_that_give_most": [{"frequency_cm-1": 153, "part_pm_per_V": 0.37, "kinetic_energy": "50% on Ca, 40% on O and 10% on Si"}, {"frequency_cm-1": 39, "part_pm_per_V": 0.34, "kinetic_energy": "71% on O and 29% on Ca"}]}, "of_the_largest_n3r_over_the_permittivity": {"light_polarised": "at θ = 54° from z and φ = 30° from x", "field": "at θ = 67° from z and φ = −150° from x", "refractive_index": 1.757, "r_pm_per_V": 0.84, "electrons_part_pm_per_V": 0.14, "ions_part_pm_per_V": 0.7, "clamped_permittivity_along_the_field": 12.3, "vibrations_that_give_most": [{"frequency_cm-1": 39, "part_pm_per_V": 0.41, "kinetic_energy": "71% on O and 29% on Ca"}, {"frequency_cm-1": 153, "part_pm_per_V": 0.22, "kinetic_energy": "50% on Ca, 40% on O and 10% on Si"}]}, "r_pm_per_V": {"r13": 0.61, "r51": -0.53, "r33": 0.47, "r22": 0.27}, "electrons_parts_pm_per_V": {"r13": -0.09, "r51": -0.09, "r33": 0.16, "r22": 0.11}, "ions_parts_pm_per_V": {"r13": 0.7, "r51": -0.44, "r33": 0.31, "r22": 0.16}, "refractive_indices_for_light_polarised": {"across c": 1.763, "along c": 1.746}}, "measured": ["Measured: refractive index 1.722 (hexagonal, at 589 nm, in the basal plane).", "Measured: refractive index 1.718 (hatrurite, at 589 nm, along c).", "Measured: refractive index 1.723 (hatrurite, at 589 nm, in the basal plane)."], "structure": {"cell": {"a": 7.028, "c": 25.458}, "sites": [["Ca", "9b", 0.158, 0.842, 0], ["Ca", "9b", 0.1745, 0.8255, 0.5463], ["Ca", "9b", 0.1749, 0.8251, 0.7792], ["Si", "3a", 0, 0, 0.2274], ["Si", "3a", 0, 0, 0.4492], ["Si", "3a", 0, 0, 0.6608], ["O", "3a", 0, 0, 0.0657], ["O", "3a", 0, 0, 0.291], ["O", "3a", 0, 0, 0.3862], ["O", "3a", 0, 0, 0.5955], ["O", "3a", 0, 0, 0.8141], ["O", "3a", 0, 0, 0.9413], ["O", "9b", 0.1256, 0.8744, 0.6833], ["O", "9b", 0.2061, 0.7939, 0.8748], ["O", "9b", 0.2084, 0.7916, 0.1393]], "relaxed_in": "r²SCAN", "starting_structure": "a calculated one from the Materials Project"}, "ground_state": {"method": "r²SCAN", "program": "dft", "energy_above_hull_meV_per_atom": 60, "magnetic_order": "none"}, "notes_on_the_results": {"notes": ["The electrons' response keeps r²SCAN's own gap, which is about 4.3 eV on its k-mesh, though a mesh can miss the band edges. The cell is clamped, as above its acoustic resonances, so the part that a piezoelectric strain adds is left out.", "An error of 0.06 eV/Å² in the force constants could change the largest r by up to about 0.21 pm/V.", "The product n³r is largest for about the same light and field as r.", "An error of 0.06 eV/Å² in the force constants could change the r in the largest n³r over the permittivity by up to about 0.24 pm/V.", "The remaining notes are on the crystal's structure and ground state.", "Another structure of this formula, one from the Materials Project in space group P-1, lies 44 meV per atom below the crystal."]}, "run_times": {"this_property": ["r²SCAN DFPT Raman tensors and χ⁽²⁾ with their ground state (27 atoms, 3×3×3 k-mesh, 4×4×4 k-mesh for the field's response in a reduced basis): 21 min on 16 vCPUs (AMD EPYC).", "r²SCAN DFPT Γ-point phonons, permittivity and Born charges with their ground state (27 atoms, 36 k-points): 18 min on 16 vCPUs (Intel Xeon).", "Together these used 10 vCPU-hours."]}}